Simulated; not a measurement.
{"formula": "PtAu3Sn6", "space_group": "P2_1/c", "property": "Bader charges", "method": {"name": "r²SCAN, with Bader's analysis of the density", "program": "our DFT code", "known_error": "In our tests on over 100 crystals, our DFT code's and VASP's mean charges of an element differed by 0.01 e in the median, and by about 0.3 e at most, in perchlorates, where our DFT code's match a calculation with all the electrons."}, "notes": ["Sites are numbered by element in the order of the structure's list, and are given only where an element's atoms differ by 0.05 e or more.", "A Bader charge is not an oxidation state: in a salt it's usually smaller, and in an alloy it also counts how the atoms share the space.", "Our own script averages the atoms' charges, and gives any maximum of the density on a bond between two like atoms of a non-metal or metalloid to those atoms.", "Electrons between the atoms, as in an electride, count as an atom's unless the density has a maximum there.", "The values leave out spin–orbit coupling."], "values": {"mean_charges_e": {"Pt": -1.15, "Au": -0.84, "Sn": 0.61}, "charges_of_unlike_sites_e": {"Au1": -0.88, "Au2": -0.82}, "mean_basin_volumes_Å3": {"Pt": 24.4, "Au": 25.1, "Sn": 23.0}}, "structure": {"cell": {"a": 7.196, "b": 6.65, "c": 12.148, "beta": 125.1}, "sites": [["Pt", "2a", 0, 0, 0], ["Au", "2d", 0.5, 0, 0.5], ["Au", "4e", 0.2301, 0.1453, 0.752], ["Sn", "4e", 0.0819, 0.1683, 0.411], ["Sn", "4e", 0.2144, 0.6708, 0.4012], ["Sn", "4e", 0.4054, 0.5152, 0.7411]], "relaxed_in": "r²SCAN", "starting_structure": "a calculated one from the Alexandria database"}, "ground_state": {"method": "r²SCAN", "program": "our DFT code", "energy_above_hull_meV_per_atom": 54, "magnetic_order": "none"}, "run_times": {"this_property": ["Our DFT code, r²SCAN single point with Bader charges (20 atoms, 200 k-points): 40 s on 16 vCPUs (Intel Xeon)."]}}